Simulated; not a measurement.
{"formula": "Ag2BeSiTe4", "space_group": "I-4", "property": "Raman spectrum", "method": {"name": "harmonic modes at Γ, from force constants by displacements in r²SCAN+rVV10, and Born charges and Raman tensors by perturbation theory in r²SCAN, with Placzek's formula for a powder's areas at 532 nm and 300 K, off resonance", "program": "The DFT code, with our own scripts for the modes, their symmetries and their areas", "known_error": "In our tests on 40 insulators, half of 110 measured Raman lines were met within 1.4%, and nine in ten within 7%; the line of largest area was the one that is measured strongest in 8 of 10 crystals (whose spectra we took from memory), and no efficiency was set against a measured one."}, "notes": ["Strongest means of largest area. Widths aren't calculated, and a narrow line may stand taller.", "Only a few kinds of bond are examined in naming a mode's motion, so it may also stretch others.", "The values leave out spin–orbit coupling.", "The remaining notes are on the crystal's structure and ground state.", "r²SCAN+rVV10 puts Cu's and Ag's filled d levels too high, so such a compound's gap is typically 0.6 to 1.1 eV too narrow, and can close.", "With spin–orbit coupling a gap in r²SCAN+rVV10 is usually too narrow, so it needn't be nearer the real one than the gap without."], "caution": "Some of these results are doubtful; see the notes after them.", "values": {"lines_allowed_by_symmetry": 15, "strongest_line_cm-1": 152, "strongest_line_percent_of_area": 44, "strongest_line_efficiency_1e-9_per_cm_per_sr": 10000, "total_efficiency_1e-9_per_cm_per_sr": 23000, "lines": [{"frequency_cm-1": 30, "symmetry": "E", "area_percent_of_strongest": null, "kinetic_energy_and_motion": "Ag 54%, Te 45%"}, {"frequency_cm-1": 59, "symmetry": "B", "area_percent_of_strongest": 8, "kinetic_energy_and_motion": "Ag 75%, Te 24%"}, {"frequency_cm-1": 66, "symmetry": "B", "area_percent_of_strongest": 5, "kinetic_energy_and_motion": "Ag 51%, Te 41%"}, {"frequency_cm-1": 85, "symmetry": "E", "area_percent_of_strongest": 36, "kinetic_energy_and_motion": "Te 62%, Ag 31%"}, {"frequency_cm-1": 127, "symmetry": "E", "area_percent_of_strongest": 24, "kinetic_energy_and_motion": "Te 55%, Ag 42%"}, {"frequency_cm-1": 127, "symmetry": "A", "area_percent_of_strongest": 3, "kinetic_energy_and_motion": "Te 100%"}, {"frequency_cm-1": 132, "symmetry": "A", "area_percent_of_strongest": 14, "kinetic_energy_and_motion": "Te 100%"}, {"frequency_cm-1": 136, "symmetry": "B", "area_percent_of_strongest": 9, "kinetic_energy_and_motion": "Te 73%, Ag 25%"}, {"frequency_cm-1": 141, "symmetry": "E", "area_percent_of_strongest": 12, "kinetic_energy_and_motion": "Te 56%, Ag 44%"}, {"frequency_cm-1": 143, "symmetry": "B", "area_percent_of_strongest": 8, "kinetic_energy_and_motion": "Te 78%, Ag 20%"}, {"frequency_cm-1": 152, "symmetry": "A", "area_percent_of_strongest": 100, "kinetic_energy_and_motion": "Te 100%"}, {"frequency_cm-1": 334, "symmetry": "B", "area_percent_of_strongest": 2, "kinetic_energy_and_motion": "Si 79%; stretches Si–Te"}, {"frequency_cm-1": 335, "symmetry": "E", "area_percent_of_strongest": 2, "kinetic_energy_and_motion": "Si 86%; stretches Si–Te"}, {"frequency_cm-1": 416, "symmetry": "B", "area_percent_of_strongest": 2, "kinetic_energy_and_motion": "Be 88%; stretches Be–Te"}, {"frequency_cm-1": 438, "symmetry": "E", "area_percent_of_strongest": "<1", "kinetic_energy_and_motion": "Be 94%; stretches Be–Te"}], "optical_modes_by_where_symmetry_allows_them": {"Raman": "3A", "Raman and infrared": "6B + 6E"}, "mean_electronic_permittivity": 9.07}, "structure": {"cell": {"a": 6.231, "c": 11.378}, "sites": [["Ag", "2a", 0, 0, 0], ["Ag", "2c", 0, 0.5, 0.25], ["Be", "2b", 0, 0, 0.5], ["Si", "2d", 0, 0.5, 0.75], ["Te", "8g", 0.2119, 0.2455, 0.6205]], "relaxed_in": "r²SCAN+rVV10", "starting_structure": "a calculated one from the Alexandria database"}, "ground_state": {"method": "r²SCAN+rVV10", "program": "dft", "energy_above_hull_meV_per_atom": 4, "magnetic_order": "none"}, "notes_on_the_results": {"notes": ["Its lines under 50 cm⁻¹ aren't counted among the strongest, in the shares or in the efficiencies. They lie close to the laser's own line, and their areas go nearly as the inverse square of an unsure frequency. As calculated, and in percent of the strongest line above 50 cm⁻¹, the area is under 1 at 30 cm⁻¹.", "In the vibration at 152 cm⁻¹, with the largest move of an atom taken as 0.1 Å, the first-order changes of length include +0.07 Å for Be–Te (2.44 Å long), −0.10 Å for Si–Te (2.54 Å long) and +0.02 Å for Ag–Te (2.76 to 2.78 Å long).", "For the three strongest lines above 50 cm⁻¹, the sites with at least 15% of the kinetic energy are: Te (100%) in the A line at 152 cm⁻¹; Te (62%), Ag1 (16%) and Ag2 (15%) in the E line at 85 cm⁻¹; Te (55%) and Ag2 (33%) in the E line at 127 cm⁻¹. An element's sites are numbered in the structure's order.", "With a least direct gap of only 1.40 eV in r²SCAN+rVV10, the Raman strengths are rough, and in our test a gap of 1.2 eV gave ZnO the wrong strongest line. They grow fast as a gap narrows, so any error in the gap shows in them, and a laser of 2.33 eV that is near the real gap, or above it, gives other strengths, by resonance.", "Polar modes are given at their transverse frequencies, with only the Raman area that is scattered within about 15 cm⁻¹ of those. Their longitudinal and oblique waves scatter at other frequencies, up to 448 cm⁻¹, and are left out of the lines, the total and the shares.", "A separate calculation of its harmonic spectrum, by frozen waves, found no imaginary mode at its own wavevectors."]}, "run_times": {"this_property": ["r²SCAN+rVV10 finite-difference Γ-point phonons with their ground state (8 atoms, 5×5×5 k-mesh): 87 s on 16 vCPUs (AMD EPYC).", "r²SCAN DFPT permittivity and Born charges with their ground state (8 atoms, 5×5×5 k-mesh, further k-points of its own for the field's response): 47 s on 16 vCPUs (AMD EPYC).", "r²SCAN DFPT Raman tensors and χ⁽²⁾ with their ground state (8 atoms, 4×4×4 k-mesh, 8×8×8 k-mesh for the density and further k-points of its own for the field's response): 15 min on 16 vCPUs (AMD EPYC).", "Together these used 4.5 vCPU-hours."]}}